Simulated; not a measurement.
{"formula": "Zr3Pd4P3", "space_group": "Pnma", "property": "electric field gradients and quadrupole couplings", "method": {"name": "r²SCAN", "program": "dft", "known_error": "In our tests on 74 crystals, 83 quadrupole couplings of various elements lay typically 10% from the measured ones, and within 25% four times in five, though small ones can be far off."}, "notes": ["The gradients are for atoms at rest. Vzz is the tensor's principal value of largest size. A coupling is the size of eQVzz/h, for the isotope's tabulated quadrupole moment Q (Stone, IAEA, INDC(NDS)-0833, 2021). A site's number counts its element's sites in the structure's order."], "caution": "Some of these results are doubtful; see the notes after them.", "values": {"sites": {"Zr1": {"Vzz_1e21_V_per_m2": 1.01, "asymmetry": 0.15, "Vzz_axis": "along b", "isotope": "91Zr", "quadrupole_coupling_size_MHz": 4.31, "highest_NQR_line_MHz": 1.29}, "Zr2": {"Vzz_1e21_V_per_m2": 1.7, "asymmetry": 0.59, "Vzz_axis": "at 75° to its shortest bond (to P)", "isotope": "91Zr", "quadrupole_coupling_size_MHz": 7.22, "highest_NQR_line_MHz": 2.05}, "Zr3": {"Vzz_1e21_V_per_m2": -1.71, "asymmetry": 0.11, "Vzz_axis": "towards a neighbouring Pd", "isotope": "91Zr", "quadrupole_coupling_size_MHz": 7.29, "highest_NQR_line_MHz": 2.18}, "Pd1": {"Vzz_1e21_V_per_m2": null}, "Pd2": {"Vzz_1e21_V_per_m2": null}, "Pd3": {"Vzz_1e21_V_per_m2": null}, "Pd4": {"Vzz_1e21_V_per_m2": null}, "P1": {"Vzz_1e21_V_per_m2": 5.23, "asymmetry": 0.02}, "P2": {"Vzz_1e21_V_per_m2": 3.4, "asymmetry": 0.06}, "P3": {"Vzz_1e21_V_per_m2": 4.03, "asymmetry": 0.09}}}, "structure": {"cell": {"a": 16.462, "b": 3.832, "c": 10.026}, "sites": [["Zr", "4c", 0.0485, 0.25, 0.1168], ["Zr", "4c", 0.2394, 0.25, 0.9754], ["Zr", "4c", 0.439, 0.25, 0.0891], ["Pd", "4c", 0.0813, 0.25, 0.8168], ["Pd", "4c", 0.1284, 0.25, 0.382], ["Pd", "4c", 0.2935, 0.25, 0.2643], ["Pd", "4c", 0.3239, 0.25, 0.6885], ["P", "4c", 0.1775, 0.25, 0.61], ["P", "4c", 0.3858, 0.25, 0.4624], ["P", "4c", 0.4548, 0.25, 0.8194]], "relaxed_in": "r²SCAN", "starting_structure": "a measured one from the Crystallography Open Database"}, "ground_state": {"method": "r²SCAN", "program": "dft", "energy_above_hull_meV_per_atom": 0, "magnetic_order": "none"}, "notes_on_the_results": {"notes": ["In 10²¹ V/m², Vzz comes out as +2.01 (asymmetry 0.26) at Pd1, −4.01 (asymmetry 0.41) at Pd2, −4.14 (asymmetry 0.32) at Pd3 and +3.72 (asymmetry 0.92) at Pd4. That isn't given as a value, since it's what is left of large parts that cancel, on which our codes have disagreed.", "At P1, P2 and P3, a coarser mesh of k-points may change the gradient by up to a quarter, or by 0.04 × 10²¹ V/m² where it is small.", "Where the asymmetry is near 1, Vzz's sign and axis say little."]}, "run_times": {"this_property": ["r²SCAN single point with electric field gradients, 2 runs (40 atoms): 35 s (84 k-points) and 55 s (160 k-points) on 16 vCPUs (AMD EPYC)."]}}